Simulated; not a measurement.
{"formula": "YNi(SO4)(OH)3", "space_group": "Pnma", "property": "magnetic ground state among collinear orders", "method": {"name": "r²SCAN+U (U = 2.4 eV on Ni)", "program": "dft", "known_error": "On oxides and halides with a U in our tests, it told rightly whether a magnet has a net moment or is an antiferromagnet in 158 of 184, missed measured ordered moments by 0.3 μB on average, and gave an order to 10 of 11 that really have none. Its competing phases and elements may have used any of our builds. Put on one zero, their energies agreed within 0.13 meV per atom in nine of ten, but about one magnetic run in fifty ended in another state."}, "notes": ["The moments are spins alone, and a site's is that within a sphere whose radius is about 0.4 of its atom's shortest bond.", "In our tests on oxides of divalent Mn or Ni, the gap in r²SCAN with a U was mostly too narrow, by up to 1.8 eV."], "caution": "Some of these results are doubtful; see the notes after them.", "values": {"magnetic_order": "antiferromagnetic", "kind_of_order_is_decided_in_this_method": true, "net_moment_μB_per_formula_unit": 0.0, "site_moments_μB": {"Ni": [1.71, -1.71]}, "list_of_orders": [{"order": "spins opposed in all of the Ni–Ni pairs at 3.62 Å, half at 6.22 Å and all at 6.97 Å", "energy_meV_per_magnetic_atom": -7.1}, {"order": "the ground state's order (spins opposed in all of the Ni–Ni pairs at 3.62 Å, all at 6.22 Å and none at 6.97 Å)", "energy_meV_per_magnetic_atom": -7.1}, {"order": "spins opposed in all of the Ni–Ni pairs at 3.62 Å, half at 6.22 Å and none at 6.97 Å", "energy_meV_per_magnetic_atom": -7.1}, {"order": "spins opposed in all of the Ni–Ni pairs at 3.62 Å, none at 6.22 Å and none at 6.97 Å", "energy_meV_per_magnetic_atom": -7.0}, {"order": "parallel spins", "energy_meV_per_magnetic_atom": 0}]}, "structure": {"cell": {"a": 6.965, "b": 7.249, "c": 10.301}, "sites": [["Y", "4c", 0.2395, 0.25, 0.1977], ["Ni", "4a", 0, 0, 0], ["H", "4c", 0.23, 0.25, 0.9264], ["H", "8d", 0.0235, 0.0485, 0.7622], ["S", "4c", 0.1205, 0.25, 0.5542], ["O", "4c", 0.0517, 0.25, 0.4171], ["O", "4c", 0.1268, 0.25, 0.9901], ["O", "4c", 0.4602, 0.25, 0.853], ["O", "8d", 0.0467, 0.5665, 0.8081], ["O", "8d", 0.2372, 0.082, 0.576]], "relaxed_in": "r²SCAN+U (U = 2.4 eV on Ni)", "starting_structure": "a measured one from the Crystallography Open Database"}, "ground_state": {"method": "r²SCAN+U", "program": "dft", "energy_above_hull_meV_per_atom": 0}, "notes_on_the_results": {"notes": ["By their coarse meshes of k-points, the list's energies can be several meV off.", "Spins are opposed in all of the Ni–Ni pairs at 3.62 Å. The spins form alternating (011) layers, 3.0 Å apart.", "This is the lowest state found from 15 collinear starts. The list's distances and energies, per Ni, are from rougher runs with fewer k-points, on the structure relaxed from parallel spins. With the full k-points, and relaxed only where that promised a gain, this state lies 7.1 meV per Ni below parallel spins. Relaxing this order promised next to no gain, so its structure is the one to which the parallel start relaxed. The list leaves out further states, from −3.5 up."]}}